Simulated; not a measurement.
{"series": "Nb through sheets with two chalcogen vacancies, one in each face and as close as they can be", "what_changes": "the sheet", "about": "These values are gathered from the members' own records, and the series may have further members that aren't given here. A pair of members is compared in the methods that have both. The methods disagree on it if two put it in opposite orders, each by more than any stated margin, and it's otherwise too close to tell if one is within that margin. Signs are counted likewise. A percentage is null where the mean size is within the margin. Agreement between methods doesn't show that they're right.", "quantities": [{"quantity": "the barrier for one neutral atom to pass through, from where it lands on the upper face (0 where it falls into the opening; a low one can hide a deep trap, as it leaves out the energy to get away), in eV", "methods_and_checks": ["Plane-wave PAW DFT in our DFT code, on a neutral, free-standing sheet. r²SCAN+rVV10 (in TaS₂ and NbS₂, rev-vdW-DF2) relaxed the minima and paths, which the learned potential PET-MAD-S 1.6 proposed, and the other functionals are single points at its structures. The barriers are unchecked, as we found no measured one for a metal's passage through a known opening. Against related measurements, mostly on supported sheets or bulk crystals, r²SCAN+rVV10 missed two of our marks. Taking a top under the free atom's energy plus 0.3 eV as passable, it gave 4 of 5 reported outcomes (3 of them inferred with DFT's help), but not the only one that was blocked, Au at bilayer silica. For K on graphene it gave a binding 46% (0.46 eV) stronger, and a height just over 7% lower, than those on graphite, against marks of 25% and 7%. It met our marks on 6 bond lengths in graphene's holes (1.2% off on average; 4 are EXAFS fits of N-doped carbon powders) and on adatoms' sites and magnetism (5 of 6 right, but not Co's site). The search can miss a lower path or minimum. A second one, with other random starts and twice the effort, moved 5 of 58 random cases' barriers by over 0.1 eV: one down by 0.4 eV (53%), and four up by 8 to 14%. Another learned potential led DFT to a barrier over 0.1 eV lower in 2 of 27 (by 4 to 5%), and to such a deeper minimum in 1 of 28 (by 7% of its binding). Cells about twice as large moved 10 barriers by 0.05 eV on average (1.5% of their mean, but 45% of the smallest), and their binding energies by up to 7%, though the cases that depend most on the k-mesh weren't among them. In 4 cases VASP, on the same structures, differed by up to 0.02 eV in the barrier (at most 8%) and up to 0.13 eV in the binding energy (29% of that one)."]}, {"quantity": "the atom's binding energy in the deepest minimum that was found at the opening with the sheet's atoms in their places, from the free atom (positive where it binds), in eV", "methods_and_checks": ["Plane-wave PAW DFT in our DFT code, on a neutral, free-standing sheet. r²SCAN+rVV10 (in TaS₂ and NbS₂, rev-vdW-DF2) relaxed the minima and paths, which the learned potential PET-MAD-S 1.6 proposed, and the other functionals are single points at its structures. The barriers are unchecked, as we found no measured one for a metal's passage through a known opening. Against related measurements, mostly on supported sheets or bulk crystals, r²SCAN+rVV10 missed two of our marks. Taking a top under the free atom's energy plus 0.3 eV as passable, it gave 4 of 5 reported outcomes (3 of them inferred with DFT's help), but not the only one that was blocked, Au at bilayer silica. For K on graphene it gave a binding 46% (0.46 eV) stronger, and a height just over 7% lower, than those on graphite, against marks of 25% and 7%. It met our marks on 6 bond lengths in graphene's holes (1.2% off on average; 4 are EXAFS fits of N-doped carbon powders) and on adatoms' sites and magnetism (5 of 6 right, but not Co's site). The search can miss a lower path or minimum. A second one, with other random starts and twice the effort, moved 5 of 58 random cases' barriers by over 0.1 eV: one down by 0.4 eV (53%), and four up by 8 to 14%. Another learned potential led DFT to a barrier over 0.1 eV lower in 2 of 27 (by 4 to 5%), and to such a deeper minimum in 1 of 28 (by 7% of its binding). Cells about twice as large moved 10 barriers by 0.05 eV on average (1.5% of their mean, but 45% of the smallest), and their binding energies by up to 7%, though the cases that depend most on the k-mesh weren't among them. In 4 cases VASP, on the same structures, differed by up to 0.02 eV in the barrier (at most 8%) and up to 0.13 eV in the binding energy (29% of that one)."], "members": [{"member": "monolayer 1H-MoSe₂", "r²SCAN+rVV10": 5.53, "HSE06+rVV10": 5.92, "rev-vdW-DF2": 5.97, "RPBE": 4.9}, {"member": "monolayer 1H-MoS₂", "r²SCAN+rVV10": 5.45, "HSE06+rVV10": 5.84, "rev-vdW-DF2": 5.9, "RPBE": 4.81}, {"member": "monolayer 1H-MoTe₂", "r²SCAN+rVV10": 5.81, "HSE06+rVV10": 6.22, "rev-vdW-DF2": 6.28, "RPBE": 5.26}, {"member": "monolayer 1H-NbS₂", "note": "In rev-vdW-DF2 a minimum with an atom of the sheet out of its place lies 0.36 eV deeper.", "rev-vdW-DF2": 7.02, "r²SCAN+rVV10": 6.47, "RPBE": 6.01}, {"member": "monolayer 1H-TaS₂", "note": "In rev-vdW-DF2 a minimum with an atom of the sheet out of its place lies 0.09 eV deeper.", "rev-vdW-DF2": 6.86, "r²SCAN+rVV10": 6.29, "RPBE": 5.8}, {"member": "monolayer 1H-WSe₂", "r²SCAN+rVV10": 5.0, "HSE06+rVV10": 5.26, "rev-vdW-DF2": 5.44, "RPBE": 4.37}, {"member": "monolayer 1H-WS₂", "r²SCAN+rVV10": 4.9, "HSE06+rVV10": 5.14, "rev-vdW-DF2": 5.3, "RPBE": 4.23}, {"member": "monolayer 1T-HfSe₂", "r²SCAN+rVV10": 5.01, "HSE06+rVV10": 5.19, "rev-vdW-DF2": 5.43, "RPBE": 4.61}, {"member": "monolayer 1T-HfS₂", "r²SCAN+rVV10": 5.28, "HSE06+rVV10": 5.51, "rev-vdW-DF2": 5.73, "RPBE": 4.88}, {"member": "monolayer 1T-PtSe₂", "note": "The finer k-mesh moved r²SCAN+rVV10's binding energy from 6.69 to 6.97 eV, so it probably depends on the cell's size too.", "r²SCAN+rVV10": 6.97, "HSE06+rVV10": 6.87, "rev-vdW-DF2": 7.26, "RPBE": 6.16}, {"member": "monolayer 1T-PtS₂", "note": "In r²SCAN+rVV10 a minimum with an atom of the sheet out of its place lies 1.5 eV deeper. In its deepest minimum the guest has taken the site of one Pt, which it has pushed 2.0 Å away. That minimum still counts, as that atom keeps at least half of its bonds. The finer k-mesh moved r²SCAN+rVV10's barrier from 0.36 to 0.26 eV, so it probably depends on the cell's size too. ", "r²SCAN+rVV10": 7.0, "HSE06+rVV10": 7.0, "rev-vdW-DF2": 7.46, "RPBE": 6.49}, {"member": "monolayer 1T-SnS₂", "note": "In r²SCAN+rVV10 a minimum with an atom of the sheet out of its place lies 0.7 eV deeper.", "r²SCAN+rVV10": 6.78, "HSE06+rVV10": 6.9, "rev-vdW-DF2": 7.15, "RPBE": 6.13}]}]}